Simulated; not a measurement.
{"formula": "Na2CaHfO4", "space_group": "P2/m", "property": "effective masses", "method": {"name": "r²SCAN without spin–orbit coupling or phonons, as the bare bands' conductivity masses, averaged over each edge's carriers at 300 K", "program": "The DFT code and BoltzTraP2 26.3.1", "known_error": "In our tests against HSE06 with spin–orbit coupling, r²SCAN's mean masses were 8% off for the electrons of 12 semiconductors and 13% off for the holes of nine, which were mostly too light."}, "notes": ["A carrier's mass is the harmonic mean over directions.", "The distance to the next band is the least at one k-point, among the states within 0.1 eV of the edge.", "The remaining notes are on the crystal's structure and ground state.", "The gap in r²SCAN is typically 20 to 30% too narrow, by our tests."], "values": {"electron_mass_mₑ": 1.0, "electron_masses_by_direction_mₑ": {"along b": 0.46, "along [101]": 2.0, "along [10−1]": 3.4}, "electron_density_of_states_mass_mₑ": 1.3, "effective_density_of_conduction_states_at_300_K_per_cm3": 3.9e+19, "conduction_bottom_at": "Γ", "distance_to_the_next_conduction_band_eV": 0.54, "hole_mass_mₑ": 1.6, "hole_masses_by_direction_mₑ": {"along b": 0.75, "along a": 1.8, "normal to the ab plane": 32}, "hole_density_of_states_mass_mₑ": 2.6, "effective_density_of_valence_states_at_300_K_per_cm3": 1.1e+20, "valence_top_at": "Γ", "distance_to_the_next_valence_band_eV": 0.14}, "structure": {"cell": {"a": 5.774, "b": 3.257, "c": 5.772, "beta": 109.57}, "sites": [["Na", "1a", 0, 0, 0], ["Na", "1e", 0.5, 0.5, 0], ["Ca", "1f", 0, 0.5, 0.5], ["Hf", "1g", 0.5, 0, 0.5], ["O", "2m", 0.2709, 0, 0.7089], ["O", "2n", 0.286, 0.5, 0.2909]], "relaxed_in": "r²SCAN", "starting_structure": "a calculated one from the Alexandria database"}, "ground_state": {"method": "r²SCAN", "program": "dft", "energy_above_hull_meV_per_atom": 38, "magnetic_order": "none"}, "run_times": {"this_property": ["r²SCAN single point with band energies, 2 runs (8 atoms, 96 k-points): 18 s (bands at 144 k-points) and 18 s (bands at 256 k-points) on 4 vCPUs (Intel Xeon).", "r²SCAN single point with band energies, 3 runs (8 atoms, 96 k-points): from 6 s to 15 s (both of those: bands at 320 k-points) on 16 vCPUs, summing to 28 s.", "BoltzTraP2, band interpolation and Boltzmann transport (8 atoms, 4 bands, 652 irreducible k-points): 9 s on 4 vCPUs (AMD EPYC).", "Together these used 10 vCPU-minutes."]}}